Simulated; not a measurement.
{"formula": "La2Ag5Al5", "space_group": "Pmmm", "property": "electric field gradients and quadrupole couplings", "method": {"name": "r²SCAN", "program": "dft", "known_error": "In our tests on 74 crystals, 83 quadrupole couplings of various elements lay typically 10% from the measured ones, and within 25% four times in five, though small ones can be far off."}, "notes": ["The gradients are for atoms at rest. Vzz is the tensor's principal value of largest size. A coupling is the size of eQVzz/h, for the isotope's tabulated quadrupole moment Q (Stone, IAEA, INDC(NDS)-0833, 2021). A site's number counts its element's sites in the structure's order."], "caution": "Some of these results are doubtful; see the notes after them.", "structure": {"cell": {"a": 4.431, "b": 5.544, "c": 9.767}, "sites": [["La", "1a", 0, 0, 0], ["La", "1g", 0, 0.5, 0.5], ["Ag", "1d", 0.5, 0, 0.5], ["Ag", "2q", 0, 0, 0.3217], ["Ag", "2r", 0, 0.5, 0.1667], ["Al", "1f", 0.5, 0.5, 0], ["Al", "4v", 0.5, 0.2518, 0.2543]], "relaxed_in": "r²SCAN", "starting_structure": "a calculated one from the Alexandria database"}, "values": {"sites": {"La1": {"Vzz_1e21_V_per_m2": 6.04, "asymmetry": 0.07, "isotope": "139La", "quadrupole_coupling_size_MHz": 30.1, "highest_NQR_line_MHz": 6.45}, "La2": {"Vzz_1e21_V_per_m2": 4.11, "asymmetry": 0.03, "isotope": "139La", "quadrupole_coupling_size_MHz": 20.5, "highest_NQR_line_MHz": 4.38}, "Ag1": {"Vzz_1e21_V_per_m2": -3.21, "asymmetry": 0.39}, "Ag2": {"Vzz_1e21_V_per_m2": -5.88, "asymmetry": 0.18}, "Ag3": {"Vzz_1e21_V_per_m2": -4.39, "asymmetry": 0.14}, "Al1": {"Vzz_1e21_V_per_m2": 0.5, "asymmetry": 0.47, "Vzz_axis": "along c", "isotope": "27Al", "quadrupole_coupling_size_MHz": 1.76, "highest_NQR_line_MHz": 0.507}, "Al2": {"Vzz_1e21_V_per_m2": 0.75, "asymmetry": 0.41, "Vzz_axis": "at 56° to its shortest bond (to Ag)", "isotope": "27Al", "quadrupole_coupling_size_MHz": 2.65, "highest_NQR_line_MHz": 0.771}}}, "ground_state": {"method": "r²SCAN", "program": "dft", "energy_above_hull_meV_per_atom": 0, "magnetic_order": "none"}, "notes_on_the_results": {"notes": ["At Al1, a coarser mesh of k-points changes the gradient by 5%.", "At Al2, a coarser mesh of k-points changes the gradient by 5%.", "By Löwdin's projections, Al1's p orbital along the axis of Vzz holds 0.73 electrons, and the two across it 0.88 each on average; Al2's p orbital along the axis of Vzz holds 0.78 electrons, and the two across it 0.91 each on average. These counts move charge from anions to cations, so they compare only between sites with like neighbours, and to about 0.03 electron. In our tests an imbalance of under 0.2 electron followed the gradient poorly.", "At La1, La2, Ag1, Ag2 and Ag3, a coarser mesh of k-points may change the gradient by up to a quarter, or by 0.04 × 10²¹ V/m² where it is small."]}, "run_times": {"this_property": ["r²SCAN single point with electric field gradients, 2 runs (12 atoms): 11 s (378 k-points) and 18 s (770 k-points) on 16 vCPUs (AMD EPYC).", "r²SCAN single point (12 atoms, 378 k-points): 12 s on 16 vCPUs (AMD EPYC).", "Together these used 11 vCPU-minutes."]}}